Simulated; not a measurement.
{"formula": "CdS", "space_group": "Fm-3m", "property": "quasiparticle band gap", "method": {"name": "G₀W₀ from r²SCAN, without phonons or spin–orbit coupling, but for the values that name the coupling", "program": "dft", "known_error": "In our tests on 44 semiconductors without heavy atoms, none an oxide, G₀W₀ from r²SCAN missed the measured band gap by 0.15 eV on average, and was more often too wide."}, "notes": ["For the gap with spin–orbit coupling, each band edge is moved as the coupling moves it in r²SCAN.", "The DFT code gives the quasiparticle levels, and our own scripts extrapolate them in plane waves and k-points and interpolate them onto a denser mesh of k-points.", "The remaining notes are on the crystal's structure and ground state.", "A real form can lie above another if it is made at high pressure or temperature. DFT can also misrank two forms, as r²SCAN puts rutile above anatase, and hcp Co above bcc."], "caution": "The crystal's structure or ground state is in some doubt; see the notes after the results.", "values": {"band_gap_eV": 1.37, "gap_type": "indirect", "valence_top_at": "L", "conduction_bottom_at": "X", "least_direct_gap_eV": 2.8, "least_direct_gap_at": "Γ", "numerical_error_eV": 0.06, "quasiparticle_weight_at_valence_top": 0.77, "quasiparticle_weight_at_conduction_bottom": 0.81, "gap_between_the_same_states_in_r²SCAN_eV": 0.75, "gap_between_the_same_states_with_bare_exchange_eV": 7.0, "band_gap_with_spin_orbit_eV": 1.36, "least_direct_gap_with_spin_orbit_eV": 2.76}, "measured": ["Measured on CdS (P63mc): band gap 2.45 eV (298 K).", "Measured on CdS (P63mc): band gap 2.4 eV (bulk).", "Measured on CdS (P63mc): band gap 2.42 eV (bulk).", "Measured on CdS (P63mc): band gap 2.42 eV.", "Measured on CdS (P63mc): band gap 2.58 eV (at 1.3 K).", "Measured on CdS (P63mc): band gap 2.4 eV (295 K)."], "structure": {"cell": {"a": 5.453}, "sites": [["Cd", "4a", 0, 0, 0], ["S", "4b", 0.5, 0.5, 0.5]], "relaxed_in": "r²SCAN", "starting_structure": "a calculated one from the Materials Project"}, "ground_state": {"method": "r²SCAN", "program": "dft", "energy_above_hull_meV_per_atom": 80, "band_gap_eV": 0.75, "magnetic_order": "none"}, "notes_on_the_results": {"notes": ["On 512 k-points, with the screening and the empty bands cut off at 100 eV, G₀W₀'s gap is an unconverged 1.17 eV. Extrapolating the mesh, from 128 and 512 points, changes that by +0.01 eV. Extrapolating the basis, by runs with harder PAW files and cutoffs of up to 600 eV on a coarser mesh, changes it by +0.19 eV. The numerical error is about ±0.06 eV, mostly from the basis.", "Spin–orbit coupling changes r²SCAN's gap by under 0.02 eV.", "The remaining notes are on the crystal's structure and ground state.", "The crystal lies 80 meV per atom above another structure of this formula, a measured one (COD 1011054) in space group P6_3mc."]}, "run_times": {"this_property": ["G₀W₀@r²SCAN quasiparticle energies with their ground state, 6 runs (2 atoms): from 8 s (2×2×2 k-mesh, 105 bands, 100 eV screening cutoff) to 23 s (2×2×2 k-mesh, 1,366 bands, 600 eV screening cutoff) on 4 vCPUs (AMD EPYC), summing to 77 s.", "r²SCAN single point with band energies (2 atoms, 8×8×8 k-mesh, bands at 25 k-points): 5 s on 4 vCPUs (AMD EPYC).", "r²SCAN+SOC single point with band energies (2 atoms, 7×7×7 k-mesh, with a search for the band edges over many further k-points): 8 s on 4 vCPUs (AMD EPYC).", "Together these used 6.0 vCPU-minutes."]}}